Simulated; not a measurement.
{"formula": "Ti2FeIr2AgAl2", "space_group": "P-4m2", "property": "Bader charges", "method": {"name": "r²SCAN, with Bader's analysis of the density", "program": "our DFT code", "known_error": "In our tests on over 100 crystals, our DFT code's and VASP's mean charges of an element differed by 0.01 e in the median, and by about 0.3 e at most, in perchlorates, where our DFT code's match a calculation with all the electrons."}, "notes": ["Sites are numbered by element in the order of the structure's list, and are given only where an element's atoms differ by 0.05 e or more.", "A Bader charge is not an oxidation state: in a salt it's usually smaller, and in an alloy it also counts how the atoms share the space.", "Our own script averages the atoms' charges, and gives any maximum of the density on a bond between two like atoms of a non-metal or metalloid to those atoms.", "Electrons between the atoms, as in an electride, count as an atom's unless the density has a maximum there.", "The values leave out spin–orbit coupling.", "The remaining notes are on the crystal's structure and ground state.", "r²SCAN puts the magnetic metals Cr, Fe and Co too low in energy beside many of their compounds, so one that has been made can seem unstable, most of all where that element is among its competing phases.", "r²SCAN can give a metal moments that are too large, or that the real one lacks, and can choose the wrong order."], "values": {"mean_charges_e": {"Ti": 1.47, "Fe": -0.51, "Ir": -2.68, "Ag": -0.74, "Al": 1.83}, "charges_of_unlike_sites_e": {"Ir1": -2.88, "Ir2": -2.48}, "mean_basin_volumes_Å3": {"Ti": 9.2, "Fe": 14.4, "Ir": 25.8, "Ag": 17.7, "Al": 6.3}}, "structure": {"cell": {"a": 4.297, "c": 6.218}, "sites": [["Ti", "2g", 0, 0.5, 0.2344], ["Fe", "1a", 0, 0, 0], ["Ir", "1b", 0.5, 0.5, 0], ["Ir", "1d", 0, 0, 0.5], ["Ag", "1c", 0.5, 0.5, 0.5], ["Al", "2g", 0, 0.5, 0.7588]], "relaxed_in": "r²SCAN", "starting_structure": "a calculated one from the Open Quantum Materials Database"}, "ground_state": {"method": "r²SCAN", "program": "our DFT code", "energy_above_hull_meV_per_atom": 90, "magnetic_order": "antiferromagnetic"}, "run_times": {"this_property": ["Our DFT code, r²SCAN single point with Bader charges (16 atoms, 392 k-points, spin-polarised): 1.9 min on 16 vCPUs (Intel Xeon)."]}}